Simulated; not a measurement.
{"formula": "HfTiNb", "space_group": "C2/m", "property": "orbital make-up of the electronic states", "method": {"name": "r²SCAN, with Löwdin's projections of the states", "program": "our DFT code", "known_error": "In our tests on 61 crystals, our DFT code and VASP agreed within 0.05 eV on a centre and 1 point on a share nine times in ten, but another choice of orbitals often changes a share by 10 to 60% of itself, and typically moves a centre by 0.1 eV, or by 0.3 for an early metal's d and 0.7 for a metal's p."}, "notes": ["Our DFT code projects the states on free atoms' orbitals, made orthogonal by Löwdin's method, and our own script averages over energy, so counts and shares are approximate.", "A shell's centre is the mean energy of the middle 80% of its filled states, over all its element's atoms, and its marks are the means around their 10% and 90% points. Its count includes its share of the bonds, so a formally empty shell has one too.", "Energies are from the Fermi level, and states are counted down to −17 eV. A shell may have gaps between its marks, so its centre is a mean and needn't be a level. Weight in a distant band can pull a mark far out, and the centre too.", "Densities of states are of both spins, and are converged to about 5%, except beside narrow peaks and in dips. Those at the Fermi level are averaged over about 0.1 eV, so beside a steep edge they take in its tail.", "The rest of the states lies in shells that aren't named, such as most elements' outer s, or in no orbital, as between the atoms. Most metals' empty p shells aren't projected on, so their neighbours' counts and shares take in part of that weight.", "These states are calculated without spin–orbit coupling, which would split Hf 5d."], "values": {"filled_shells": {"Hf 5d": {"electrons_per_atom": 3.0, "centre_eV": -1.58, "lower_mark_eV": -3.0, "upper_mark_eV": -0.3}, "Ti 3d": {"electrons_per_atom": 2.8, "centre_eV": -1.22, "lower_mark_eV": -2.8, "upper_mark_eV": -0.2}, "Nb 4d": {"electrons_per_atom": 4.5, "centre_eV": -1.55, "lower_mark_eV": -3.1, "upper_mark_eV": -0.4}}, "states_at_the_fermi_level_per_eV_per_atom": 1.05, "mean_states_per_eV_per_atom_in_ranges_from_the_fermi_level": {"−1.5 to 0 eV": 1.4, "−0.3 to 0 eV": 1.16, "0 to 0.3 eV": 1.06, "0 to 1.5 eV": 0.99}, "shares_at_the_fermi_level_percent": {"Ti 3d": 37, "Nb 4d": 27, "Hf 5d": 25, "the rest": 12}, "states_at_the_fermi_level_per_eV_per_atom_of_its_element": {"Hf 5d": 0.78, "Ti 3d": 1.15, "Nb 4d": 0.84}}, "structure": {"cell": {"a": 10.082, "b": 4.706, "c": 5.932, "beta": 124.72}, "sites": [["Hf", "4i", 0.1709, 0, 0.2619], ["Ti", "4i", 0.4667, 0, 0.2209], ["Nb", "4i", 0.1422, 0, 0.7426]], "relaxed_in": "r²SCAN", "starting_structure": "a calculated one from the Alexandria database"}, "ground_state": {"method": "r²SCAN", "program": "our DFT code", "energy_above_hull_meV_per_atom": 69, "magnetic_order": "none"}, "notes_on_the_results": {"notes": ["Within 1.5 eV of the Fermi level the density of states, per eV and atom and averaged over about 0.1 eV, is highest (1.83) at −0.70 eV. It stays above half of that from −1.48 to +0.78 eV. Within 1.5 eV of the Fermi level it is lowest (0.63) at +1.25 eV."]}, "run_times": {"this_property": ["Our DFT code, r²SCAN single point with density of states (6 atoms, 10×10×10 k-mesh, 18×18×18 k-mesh for the density of states): 45 s on 16 vCPUs (AMD EPYC)."]}}